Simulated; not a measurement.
{"material": "amorphous Tm₀.₈Y₀.₂O₁.₅ on monolayer WS₂", "family": "amorphous insulators on monolayer channels", "design": {"channel": "WS2", "host": "Tm", "guest": "Y", "share": 0.2, "nitrogen": 0}, "what": "one cell of amorphous Tm₀.₈Y₀.₂O₁.₅", "formula": "Tm32Y8O60", "method": "Quenched from the melt with the learned potential PET-MAD, which also gave the vibrations, and relaxed with its cell in r²SCAN (our DFT code). The gap with vibrations is from one snapshot, so its difference from the gap at rest is noisy. A gap is at Γ. It passes over one filled level for every 20 anions, and up to as many empty ones that are spread over fewer than ten atoms. The optical permittivity is from r²SCAN in VASP.", "check_against_measurements": {"summary": "This method failed its check, against 20 barriers for holes by photoemission on MoS₂ and WS₂ of one or more layers. A change of insulator was 1.31 eV off (root mean square), where 0.5 was allowed and predicting no change gives 1.28. The values were 1.0 eV off, and the worst, one each of TiO₂ and ZnO, 2.5 eV. Three changes of channel on silica were 0.95 eV off, against 0.57. Six conduction edges by internal photoemission were from 0.4 eV too low to 1.4 eV too high. These figures are from before hydrogen was tethered to the anions in the melt. The channel's gap, which the barrier for electrons subtracts, is unchecked, as are the density, the permittivity and the bonds.", "properties": {}}, "known_limit": "Where our DFT code holds a lanthanide's 4f shell in the core, it uses pslibrary's PAW files with an added f projector. That projector was set by agreement with VASP, so a repeat in VASP isn't wholly independent.", "caveats": ["The learned potential treated Tm as Lu. DFT has Tm with its 4f shell in the core, so the edges leave out any 4f levels.", "By our own rule, a cell is partly crystallised if its cations' strongest Bragg peak is over half a perfect crystal's. Glassy ones have 0.15 to 0.4 of it, and some lie between.", "The hybrid's gaps of these glasses can miss those of real films by about 2 eV either way. Silica's is 9.9 eV against a measured 8.9 (Afanas'ev and Stesmans, 2000)."], "quench_ps": 14.4, "partly_crystallised": false, "density_g_cm3": 8.11, "optical_permittivity_zz": 3.749, "gap_ev": {"r2scan": 4.116, "hse06": 5.117, "dielectric_dependent_pbe0": 6.007, "dielectric_dependent_pbe0_with_vibrations": 5.727}, "cations": {"Tm": {"anions_around": 6.188, "median_bond_angstrom": 2.229}, "Y": {"anions_around": 6.375, "median_bond_angstrom": 2.305}}, "largest_force_left_ev_angstrom": 0.031, "structure_from_learned_potential": {"lattice_angstrom": [[11.32, 0.0, 0.0], [0.0, 11.32, 0.0], [0.0, 0.0, 11.32]], "sites_fractional": [["O", 0.9722, 0.2702, 0.002], ["Tm", 0.9423, 0.0937, 0.7117], ["Tm", 0.1226, 0.1478, 0.9682], ["O", 0.8958, 0.995, 0.1804], ["Tm", 0.2097, 0.0809, 0.4933], ["O", 0.3861, 0.5769, 0.0222], ["Y", 0.7216, 0.6847, 0.513], ["Tm", 0.0524, 0.8753, 0.167], ["O", 0.0926, 0.9515, 0.3725], ["Y", 0.993, 0.6106, 0.3335], ["Tm", 0.7296, 0.9642, 0.545], ["O", 0.1456, 0.5348, 0.9911], ["O", 0.4786, 0.3384, 0.7921], ["O", 0.0872, 0.7904, 0.9981], ["O", 0.9165, 0.5062, 0.8835], ["Tm", 0.9786, 0.6305, 0.032], ["O", 0.2293, 0.2859, 0.8478], ["O", 0.1626, 0.0346, 0.1248], ["Tm", 0.9983, 0.8728, 0.5245], ["O", 0.7959, 0.0966, 0.852], ["O", 0.1341, 0.7712, 0.7564], ["Tm", 0.4596, 0.7027, 0.6648], ["O", 0.0457, 0.0167, 0.8559], ["O", 0.3717, 0.7968, 0.0002], ["O", 0.6362, 0.9236, 0.3896], ["O", 0.4226, 0.1224, 0.1299], ["O", 0.6151, 0.0992, 0.6259], ["O", 0.3217, 0.7435, 0.5396], ["O", 0.3644, 0.6083, 0.2731], ["Tm", 0.7297, 0.5681, 0.1937], ["Tm", 0.2574, 0.6823, 0.9099], ["Tm", 0.2801, 0.4621, 0.138], ["O", 0.357, 0.0426, 0.63], ["O", 0.1885, 0.2882, 0.1009], ["O", 0.5321, 0.0962, 0.864], ["O", 0.9667, 0.4201, 0.4652], ["Tm", 0.5115, 0.4813, 0.9237], ["O", 0.1138, 0.2041, 0.3458], ["Tm", 0.271, 0.1826, 0.2344], ["Y", 0.333, 0.9616, 0.0631], ["O", 0.8886, 0.0702, 0.5097], ["O", 0.8943, 0.7198, 0.1882], ["O", 0.2472, 0.2531, 0.55], ["Tm", 0.7559, 0.6062, 0.8408], ["Tm", 0.9549, 0.0967, 0.3383], ["O", 0.3861, 0.8651, 0.2363], ["Y", 0.4725, 0.1795, 0.5065], ["Tm", 0.5031, 0.9705, 0.7266], ["Tm", 0.978, 0.8416, 0.8363], ["O", 0.623, 0.4352, 0.2852], ["Tm", 0.1855, 0.6361, 0.623], ["Tm", 0.2293, 0.9513, 0.7539], ["O", 0.12, 0.4655, 0.2691], ["Tm", 0.5172, 0.0086, 0.278], ["O", 0.6915, 0.2448, 0.0551], ["O", 0.5812, 0.178, 0.3474], ["Tm", 0.0139, 0.3355, 0.1796], ["Y", 0.7573, 0.8564, 0.248], ["O", 0.7131, 0.3863, 0.8152], ["O", 0.6779, 0.5244, 0.0111], ["O", 0.574, 0.5945, 0.7824], ["O", 0.2738, 0.4987, 0.508], ["Tm", 0.7812, 0.3711, 0.3931], ["Tm", 0.455, 0.7101, 0.1427], ["O", 0.8738, 0.2534, 0.2774], ["O", 0.8003, 0.5673, 0.3752], ["Tm", 0.438, 0.4877, 0.4062], ["O", 0.8388, 0.8242, 0.4363], ["Tm", 0.1484, 0.3749, 0.4392], ["Tm", 0.7699, 0.079, 0.0446], ["Y", 0.2673, 0.763, 0.359], ["Tm", 0.0777, 0.3998, 0.8638], ["Tm", 0.3967, 0.2158, 0.9223], ["Tm", 0.6605, 0.2024, 0.7828], ["O", 0.5548, 0.589, 0.5273], ["O", 0.1021, 0.0051, 0.6245], ["O", 0.8953, 0.4772, 0.1355], ["O", 0.629, 0.719, 0.2045], ["Tm", 0.8089, 0.3738, 0.9798], ["O", 0.8551, 0.7363, 0.9243], ["O", 0.7905, 0.5788, 0.6551], ["Tm", 0.9107, 0.4233, 0.6465], ["O", 0.4749, 0.363, 0.5538], ["O", 0.1038, 0.4714, 0.6896], ["O", 0.6107, 0.8318, 0.6339], ["O", 0.9686, 0.2752, 0.7444], ["Tm", 0.6123, 0.4483, 0.6546], ["O", 0.3603, 0.3461, 0.2881], ["O", 0.1266, 0.7228, 0.2399], ["O", 0.3806, 0.8373, 0.7722], ["O", 0.4352, 0.3539, 0.045], ["Y", 0.3087, 0.3829, 0.6819], ["O", 0.3566, 0.0795, 0.3765], ["O", 0.0727, 0.7019, 0.4857], ["Y", 0.5491, 0.284, 0.1878], ["O", 0.6479, 0.979, 0.1379], ["O", 0.3254, 0.5784, 0.7555], ["O", 0.882, 0.898, 0.6793], ["O", 0.746, 0.3426, 0.5718], ["O", 0.2831, 0.0578, 0.9043]]}, "structure_after_r2scan": {"lattice_angstrom": [[11.217, 0.163, 0.08], [0.163, 11.397, -0.429], [0.08, -0.429, 11.354]], "sites_fractional": [["O", 0.9781, 0.286, 0.9897], ["Tm", 0.9731, 0.0938, 0.688], ["Tm", 0.1313, 0.1516, 0.9568], ["O", 0.9271, 0.9687, 0.1969], ["Tm", 0.2525, 0.0784, 0.4896], ["O", 0.3745, 0.5919, 0.0277], ["Y", 0.7131, 0.6672, 0.5284], ["Tm", 0.1321, 0.8843, 0.1657], ["O", 0.1199, 0.9567, 0.3675], ["Y", 0.975, 0.6065, 0.3267], ["Tm", 0.7448, 0.9515, 0.5583], ["O", 0.1318, 0.545, 0.9868], ["O", 0.456, 0.3593, 0.7791], ["O", 0.0682, 0.8007, 0.0031], ["O", 0.9003, 0.5123, 0.9055], ["Tm", 0.9649, 0.6543, 0.0333], ["O", 0.2153, 0.2924, 0.8297], ["O", 0.1941, 0.0478, 0.0983], ["Tm", 0.0076, 0.875, 0.5067], ["O", 0.8278, 0.0485, 0.9047], ["O", 0.122, 0.7768, 0.7747], ["Tm", 0.4464, 0.6985, 0.6816], ["O", 0.0682, 0.0235, 0.8301], ["O", 0.3104, 0.8205, 0.0565], ["O", 0.6398, 0.9855, 0.4093], ["O", 0.4439, 0.1026, 0.1339], ["O", 0.6513, 0.0971, 0.6579], ["O", 0.2932, 0.7678, 0.5823], ["O", 0.36, 0.6, 0.2824], ["Tm", 0.705, 0.5812, 0.2039], ["Tm", 0.2344, 0.6898, 0.927], ["Tm", 0.2754, 0.4645, 0.1373], ["O", 0.3665, 0.0316, 0.6257], ["O", 0.1998, 0.2892, 0.0894], ["O", 0.529, 0.0938, 0.8752], ["O", 0.9554, 0.3941, 0.4358], ["Tm", 0.5047, 0.4896, 0.9258], ["O", 0.1178, 0.2158, 0.3154], ["Tm", 0.2815, 0.179, 0.2184], ["Y", 0.3909, 0.9737, 0.9916], ["O", 0.901, 0.0562, 0.5019], ["O", 0.8621, 0.6937, 0.1924], ["O", 0.2084, 0.2535, 0.547], ["Tm", 0.749, 0.608, 0.8468], ["Tm", 0.9784, 0.0945, 0.3376], ["O", 0.3643, 0.8571, 0.2925], ["Y", 0.5719, 0.1817, 0.4845], ["Tm", 0.5106, 0.9778, 0.7176], ["Tm", 0.9524, 0.8779, 0.8568], ["O", 0.6002, 0.4429, 0.2718], ["Tm", 0.1607, 0.6366, 0.6399], ["Tm", 0.2295, 0.932, 0.7353], ["O", 0.1148, 0.4701, 0.2618], ["Tm", 0.5094, 0.9845, 0.2761], ["O", 0.6935, 0.2354, 0.0359], ["O", 0.6412, 0.2163, 0.3182], ["Tm", 0.0173, 0.3277, 0.1758], ["Y", 0.7706, 0.86, 0.26], ["O", 0.6946, 0.3661, 0.8242], ["O", 0.6687, 0.5376, 0.016], ["O", 0.5656, 0.5948, 0.788], ["O", 0.2691, 0.506, 0.5073], ["Tm", 0.771, 0.3582, 0.3495], ["Tm", 0.4298, 0.7192, 0.1675], ["O", 0.8791, 0.2142, 0.2348], ["O", 0.7829, 0.5607, 0.3804], ["Tm", 0.4416, 0.4729, 0.4026], ["O", 0.8325, 0.8082, 0.4421], ["Tm", 0.1456, 0.3775, 0.4269], ["Tm", 0.7991, 0.0864, 0.0963], ["Y", 0.2509, 0.7356, 0.3878], ["Tm", 0.0593, 0.4047, 0.8547], ["Tm", 0.3871, 0.2364, 0.8901], ["Tm", 0.6955, 0.1708, 0.84], ["O", 0.5417, 0.5808, 0.5413], ["O", 0.1221, 0.0004, 0.6019], ["O", 0.8613, 0.4488, 0.17], ["O", 0.6073, 0.7481, 0.2288], ["Tm", 0.8016, 0.3829, 0.9927], ["O", 0.8416, 0.7479, 0.9219], ["O", 0.7823, 0.5556, 0.6606], ["Tm", 0.8961, 0.4013, 0.6168], ["O", 0.4689, 0.3462, 0.5412], ["O", 0.0787, 0.4695, 0.6769], ["O", 0.6134, 0.8262, 0.6311], ["O", 0.9403, 0.2742, 0.7374], ["Tm", 0.6018, 0.4298, 0.6601], ["O", 0.358, 0.349, 0.2723], ["O", 0.1144, 0.7198, 0.2452], ["O", 0.4037, 0.8528, 0.8106], ["O", 0.4328, 0.3566, 0.0319], ["Y", 0.2974, 0.3836, 0.6644], ["O", 0.4014, 0.1156, 0.3762], ["O", 0.0685, 0.6929, 0.4841], ["Y", 0.5435, 0.2766, 0.1696], ["O", 0.6673, 0.978, 0.1542], ["O", 0.3074, 0.5889, 0.7588], ["O", 0.8995, 0.9097, 0.6746], ["O", 0.7257, 0.3312, 0.5352], ["O", 0.2914, 0.07, 0.8757]]}, "run_times": ["r²SCAN and HSE06 on the channel in our DFT code, 2 runs (3 to 12 atoms): 22 to 28 s each on 16 vCPUs (AMD EPYC, Intel Xeon).", "melt, quench and vibrations of the glass with PET-MAD, 6 runs (100 atoms): 1,908 to 2,593 s each on 4 vCPUs (AMD EPYC).", "r²SCAN relaxation of the glass in our DFT code, 6 runs (100 atoms): 196 to 420 s each on 16 vCPUs (AMD EPYC).", "levels of the glass in our DFT code, once with HSE06 and twice with dielectric-dependent PBE0, 6 runs (100 atoms): 284 to 430 s each on 16 vCPUs (AMD EPYC, Intel Xeon).", "melt and quench of the film with PET-MAD, 16 runs (122 atoms): 1,305 to 2,441 s each on 4 vCPUs (AMD EPYC).", "relaxation of the sheet on the film with PET-MAD and D3, 16 runs (158 atoms): 362 to 677 s each on 4 vCPUs (AMD EPYC, Intel Xeon).", "r²SCAN+rVV10 relaxation of the stack in our DFT code, 16 runs (158 atoms): 66 to 183 s each on 16 vCPUs (AMD EPYC, Intel Xeon)."]}